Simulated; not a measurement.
{"formula": "Y2NiCoO6", "space_group": "P2_1/c", "property": "lattice thermal conductivity", "of": {"temperature_K": 300}, "method": {"name": "the phonons' Boltzmann equation with three-phonon, four-phonon and isotope scattering but none by spins, and wave-like tunnelling between branches, on forces from r²SCAN+U", "program": "The DFT code, phono3py 4.13 and FourPhonon 1.3, with our own scripts for the force constants", "known_error": "In our test of r²SCAN near 300 K on 44 crystals that are bonded in three dimensions, it lay typically 13% above single crystals' measured values and 50% above polycrystals', and one in ten was off by a factor of 2. None of those was a metal or a magnet, or held hydrogen."}, "notes": ["The crystal is taken as perfectly ordered, and any mixing of its elements on one kind of site, as in a solid solution, would usually lower the conductivity, and greatly if their masses differ widely.", "The conductivity is a mean over directions, for the perfect lattice as it is at 0 K, whether or not that survives to this temperature.", "The force constants were fitted to the forces in 68 randomly displaced supercells, with Born charges found by perturbation theory with PBEsol+U, on the crystal as relaxed in that, with a U of 3.32 eV on Co and 6.2 eV on Ni.", "The forces are those of the ferromagnetic state that was calculated, at 0 K. Heat that the spins carry is left out, and so is their scattering of phonons. That scattering would lower the lattice's part, above all where the spins are disordered. In our test at 300 K, MnF₂, MnO and MnTe, and NiO and Fe₂O₃ with a U, came out at 0.7 to 1.4 times their measured conductivities, but Cr₂O₃ at 3.4 times.", "The strongest bonds set the cubic forces' share, which says little of a loosely held atom.", "The carriers' medians are weighted by the heat that each mode carries, and that of the free path needn't be the product of the other two. These medians follow whichever modes still carry the heat, so more scattering can raise them.", "Branches are counted from the lowest at each wavevector.", "The phonons' mesh has 315 wavevectors, and a listed mode's share of the heat is that of all its equivalent wavevectors together. The modes nearest Γ also stand for the longer waves that the mesh misses, so their shares, and those of the lowest frequencies, depend on the mesh.", "Tunnelling between branches is in the conductivity, and is left out of the shares of the heat and of the medians.", "The heat capacity and the diffusivity too are the vibrations' alone.", "Wavevectors q are in the reciprocal axes of the conventional cell.", "The remaining notes are on the crystal's structure and ground state.", "In our tests on oxides, the gap in r²SCAN with a U missed measured ones by 0.5 eV on average, and was about as often too wide as too narrow.", "r²SCAN+U can choose the wrong magnetic order, or give one to a crystal that really has none."], "caution": "Some of these results are doubtful; see the notes after them.", "structure": {"cell": {"a": 5.192, "b": 5.53, "c": 9.048, "beta": 124.8}, "sites": [["Y", "4e", 0.23, 0.0719, 0.7493], ["Ni", "2a", 0, 0, 0], ["Co", "2d", 0.5, 0, 0.5], ["O", "4e", 0.1529, 0.1886, 0.4501], ["O", "4e", 0.2617, 0.7064, 0.4465], ["O", "4e", 0.3597, 0.0315, 0.2582]], "relaxed_in": "r²SCAN+U (U = 2.4 eV on Ni and 2.3 eV on Co)", "starting_structure": "a calculated one from the Alexandria database"}, "values": {"conductivity_W_per_m_K": 7.5, "conductivity_by_axis_W_per_m_K": {"a": 7.2, "b": 6.9, "c": 8.0}, "principal_conductivities_W_per_m_K": [6.9, 7.2, 8.3], "isotopically_pure_conductivity_W_per_m_K": 7.5, "conductivity_in_100_nm_grains_W_per_m_K": 5.1, "conductivity_by_axis_within_one_100_nm_grain_W_per_m_K": {"a": 4.8, "b": 4.8, "c": 5.4}, "frequency_below_which_heat_is_carried_in_100_nm_grains_cm-1": {"50%": 93, "90%": 265}, "percent_of_heat_by_the_lowest_three_branches_in_100_nm_grains": 63, "lattice_thermal_diffusivity_mm2_per_s": 2.5, "isochoric_heat_capacity_MJ_per_m3_K": 3.03, "heat_carriers": {"median_free_path_nm": 38, "median_speed_km_per_s": 3.5, "median_lifetime_ps": 10, "percent_of_heat_capacity_that_carries_half_the_heat": 0.67}, "frequency_below_which_heat_is_carried_cm-1": {"50%": 79, "90%": 219}, "percent_of_heat_by_frequency_cm-1": {"0 to 50": 21, "50 to 100": 47, "100 to 150": 14, "150 to 200": 5, "200 to 250": 5, "250 to 300": 2, "over 300": 5}, "percent_of_heat_by_branch": {"1": 22, "2": 24, "3": 28, "4": 5, "5": 2, "6": 1, "7 to 60": 19}, "modes_that_carry_the_most_heat": [{"branch": 3, "at": "q = (1/9, 0, −1/5)", "equivalent_wavevectors": 2, "frequency_cm-1": 57, "speed_km_per_s": 6.7, "lifetime_ps": 34, "percent_of_heat": 4.6}, {"branch": 3, "at": "q = (1/9, 0, 0)", "equivalent_wavevectors": 2, "frequency_cm-1": 59, "speed_km_per_s": 6.6, "lifetime_ps": 28, "percent_of_heat": 3.8}, {"branch": 3, "at": "q = (0, 1/7, 1/5)", "equivalent_wavevectors": 4, "frequency_cm-1": 89, "speed_km_per_s": 6.7, "lifetime_ps": 14, "percent_of_heat": 3.3}, {"branch": 3, "at": "q = (0, 1/7, 0)", "equivalent_wavevectors": 2, "frequency_cm-1": 57, "speed_km_per_s": 6.3, "lifetime_ps": 20, "percent_of_heat": 2.8}, {"branch": 3, "at": "q = (1/9, 1/7, −1/5)", "equivalent_wavevectors": 4, "frequency_cm-1": 83, "speed_km_per_s": 6.6, "lifetime_ps": 10, "percent_of_heat": 2.5}, {"branch": 2, "at": "q = (0, 1/7, 0)", "equivalent_wavevectors": 2, "frequency_cm-1": 37, "speed_km_per_s": 4.3, "lifetime_ps": 38, "percent_of_heat": 2.4}, {"branch": 3, "at": "q = (0, 0, 1/5)", "equivalent_wavevectors": 2, "frequency_cm-1": 63, "speed_km_per_s": 6.7, "lifetime_ps": 17, "percent_of_heat": 2.4}, {"branch": 3, "at": "q = (1/9, 1/7, 0)", "equivalent_wavevectors": 4, "frequency_cm-1": 83, "speed_km_per_s": 6.3, "lifetime_ps": 10, "percent_of_heat": 2.2}], "heat_capacity_weighted_anharmonic_linewidth_percent_of_frequency": 1.6, "cubic_forces_at_classical_thermal_displacements_percent_of_harmonic": 15, "four_phonon_percent_of_heat_carrying_phonons_scattering": 4, "tunnelling_percent_of_conductivity": 7}, "ground_state": {"method": "r²SCAN+U", "program": "dft", "energy_above_hull_meV_per_atom": 0, "magnetic_order": "ferromagnetic"}, "notes_on_the_results": {"notes": ["Those differ slightly, which adds to the error of any difference between the runs, and can by itself fail a check.", "The direction of the lowest principal value lies along b.", "The conductivity would be 4% higher without four-phonon scattering, and unchanged in the relaxation-time approximation.", "Our own correction for the longest sound waves, which phono3py's mesh samples poorly, gives 16% of the conductivity.", "The grains' walls are taken to scatter every phonon. The conductivity in grains includes 0.51 W/(m K) of tunnelling, which was calculated again with the walls' scattering added to the modes' widths. The values by axis within one grain include tunnelling.", "Tunnelling isn't calculated again for the mean values without four-phonon scattering and with one isotope of each element, but is held at 0.50 W/(m K).", "By the fitted force constants, the lowest optical mode at Γ is 114 cm⁻¹, with 72% of its kinetic energy on Y and 14% on O; and the lowest mode of the waves that double the cell, at q = (0, 0, 1/2), is 78 cm⁻¹, moving the atoms mostly along a, with 52% of its kinetic energy on Y, 22% on O, 13% on Ni and 12% on Co. A mode can be low because its atoms are heavy, so these shares needn't show which atom is held most loosely.", "A separate calculation of its harmonic spectrum, by frozen waves, found no imaginary mode at its own wavevectors.", "The remaining notes are on the crystal's structure and ground state.", "Learned potentials relaxed some other structures of this formula and put them higher, and DFT didn't calculate them, so one may still be lower."]}, "run_times": {"this_property": ["Drawing of randomly displaced supercells: 2 s on 4 vCPUs (Intel Xeon).", "r²SCAN+U single point, 73 runs (spin-polarised): from 55 s (60 atoms, 12 k-points) to 14 min (100 atoms, 18 k-points) on 16 vCPUs, summing to 4.5 h.", "r²SCAN+U single point (100 atoms, 8 k-points, spin-polarised): 20 min on 16 vCPUs (Intel Xeon).", "PBEsol+U single point, 4 runs (20 atoms, spin-polarised): from 15 s (24 k-points, light settings) to 33 s (48 k-points) on 4 vCPUs (Intel Xeon), summing to 99 s.", "PBEsol+U single point (20 atoms, 200 k-points, spin-polarised): 10 s on 16 vCPUs (AMD EPYC).", "PBEsol+U search for the lowest filling of the orbitals, 2 runs (20 atoms, 12 k-points, spin-polarised, light settings): 20 to 76 s each on 4 vCPUs.", "PBEsol+U relaxation (20 atoms, 48 k-points, spin-polarised, 6 steps): 9 s on 16 vCPUs (AMD EPYC).", "PBEsol+U single point with band energies, 3 runs (20 atoms, 200 k-points, spin-polarised): from 9 s (bands at 9 k-points) to 33 s (bands at 39 k-points) on 16 vCPUs, summing to 60 s.", "PBEsol+U DFPT permittivity and Born charges with their ground state (20 atoms, 96 k-points, further k-points of its own for the field's response, spin-polarised): 4.7 min on 16 vCPUs (Intel Xeon).", "phono3py and FourPhonon, phonon Boltzmann transport with three-phonon scattering and randomly sampled four-phonon processes, after a fit of force constants to given forces (20 atoms, 315 three-phonon q-points): 5.5 min on 16 vCPUs (AMD EPYC).", "Together these used 81 vCPU-hours."]}}